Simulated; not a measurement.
{"formula": "K6U2Mo4O21", "space_group": "P-1", "property": "refractive index and optical absorption", "method": {"name": "r²SCAN with spin–orbit coupling, by independent particles, with the shift that would give HSE06's gap without the coupling, and without excitons, local fields or phonons", "program": "dft", "known_error": "In our tests it missed 15 measured gaps of compounds of Tl, Pb or Bi by 0.4 eV on average, mostly too low, and eight refractive indices were 4% too high."}, "notes": ["Each transition is smeared by 0.1 eV, which limits how well an onset is placed.", "The onsets share the error of HSE06's gap.", "The remaining notes are on the crystal's structure and ground state.", "Where empty 5f levels set the gap, that in r²SCAN can be far narrower than a hybrid functional's, and we haven't tested it against measurement.", "With spin–orbit coupling a gap in r²SCAN is usually too narrow, so it needn't be nearer the real one than the gap without."], "caution": "Some of these results are doubtful; see the notes after them.", "structure": {"cell": {"a": 7.912, "b": 7.824, "c": 10.382, "alpha": 84.42, "beta": 72.15, "gamma": 80.91}, "sites": [["K", "2i", 0.163, 0.7949, 0.4744], ["K", "2i", 0.2747, 0.0954, 0.1626], ["K", "2i", 0.3938, 0.4315, 0.7757], ["U", "2i", 0.2189, 0.9835, 0.8155], ["Mo", "2i", 0.1501, 0.6502, 0.11], ["Mo", "2i", 0.3641, 0.2438, 0.4694], ["O", "1a", 0, 0, 0], ["O", "2i", 0.0736, 0.9391, 0.7203], ["O", "2i", 0.0868, 0.2815, 0.818], ["O", "2i", 0.1966, 0.1508, 0.4345], ["O", "2i", 0.1956, 0.4271, 0.1271], ["O", "2i", 0.2317, 0.7048, 0.9316], ["O", "2i", 0.2697, 0.7401, 0.1979], ["O", "2i", 0.2994, 0.4645, 0.4937], ["O", "2i", 0.3747, 0.0384, 0.8975], ["O", "2i", 0.4102, 0.141, 0.6195], ["O", "2i", 0.4375, 0.7763, 0.6722]], "relaxed_in": "r²SCAN", "starting_structure": "a measured one from the Crystallography Open Database"}, "values": {"refractive_index_at_long_wavelengths": 1.79, "electronic_permittivity": 3.2, "refractive_index_at_589_nm": 1.83, "refractive_index_at_589_nm_by_polarisation": {"at 23° from b": 1.8, "at 16° from a": 1.82, "at 36° from c": 1.85}, "birefringence_at_long_wavelengths": 0.041, "birefringence_at_589_nm": 0.05, "abbe_number": 29, "onset_of_direct_absorption_at_1_per_μm_eV": 3.8, "onset_above_band_gap_eV": 0.01, "onset_of_direct_absorption_at_10_per_μm_eV": 5.04, "direct_absorption_at_589_nm_per_μm": 0, "efficiency_of_an_ideal_solar_cell_0.5_μm_thick_by_direct_absorption_percent": 0.2}, "ground_state": {"method": "r²SCAN", "program": "dft", "energy_above_hull_meV_per_atom": 0, "magnetic_order": "none"}, "notes_on_the_results": {"notes": ["Every transition is moved up by 1.63 eV, which without the coupling would make the least direct gap 4.19 eV, as in HSE06. The coupling narrows r²SCAN's least direct gap by 0.39 eV, to 2.17 eV, which the shift makes 3.80 eV. It narrows r²SCAN's band gap by 0.40 eV, and the same change turns the 4.19 eV in HSE06 into 3.79 eV.", "Some polarisation reaches 1 per μm at 3.80 eV, and at 4.69 eV all of them do, a spread of 0.89 eV. The first polarisation lies at 51° from c and the last at 36° from a, 89° apart.", "Up to 11 eV, the mean ε₂, smoothed by 0.1 eV, has peaks of 0.92 at 5.1 eV, 4.6 at 7.0 eV, 3.8 at 8.9 eV and 4.1 at 9.9 eV.", "Without the coupling, by the same functional and shift, absorption would reach 1 per μm at 4.19 eV, which is at its band gap of 4.19 eV; the spread between polarisations would be 0.76 eV; the index at 589 nm would be 1.83; the Abbe number would be 29.2; a film's efficiency would be 0.0%.", "With an empty 5f shell, the real absorption can begin far under HSE06's gap. UO₃'s begins about 1 eV under it (Wei et al., Chem. Sci. 16, 6744, 2025), and uranyl salts absorb from 2.5 eV (Skrodzki et al., Sci. Rep. 8, 11629, 2018), though our HSE06 gives UO₂F₂ a gap of 5.0 eV. r²SCAN misplaces the f levels of uranium, so the transitions from or to them are unreliable.", "A uranyl group also absorbs light from about 2.5 eV (Skrodzki et al., 2018, Sci. Rep. 8, 11629), by an excitation within the group, which a band gap leaves out.", "The remaining notes are on the crystal's structure and ground state.", "The ground state's band edges weren't searched for again with spin–orbit coupling, so its gap with that may be too wide."]}, "run_times": {"this_property": ["r²SCAN single point (33 atoms, 18 k-points): 10 s on 16 vCPUs (AMD EPYC).", "HSE06 single point with band energies (33 atoms, 18 k-points, bands at 7 k-points): 5.7 min on 32 vCPUs (AMD EPYC).", "r²SCAN+SOC single point with band energies (33 atoms, 18 k-points, with a search for the band edges over many further k-points): 31 s on 16 vCPUs (AMD EPYC).", "r²SCAN+SOC single point with independent-particle optics (33 atoms, 18 k-points, 144-point k-mesh for the optics, 326 empty bands): 56 min on 32 vCPUs (AMD EPYC).", "r²SCAN single point with independent-particle optics, 2 runs (33 atoms, 295 bands): 57 s (32 k-points, k·p interpolation between the k-points) and 87 s (18 k-points, 144-point k-mesh for the optics) on 16 vCPUs (AMD EPYC).", "Together these used 34 vCPU-hours."]}}